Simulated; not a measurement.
{"formula": "Cs2CrI4", "space_group": "I4/mmm", "property": "Bader charges", "method": {"name": "r²SCAN+U+rVV10 (U = 1 eV on Cr), with Bader's analysis of the density", "program": "our DFT code", "known_error": "In our tests on over 100 crystals, our DFT code's and VASP's mean charges of an element differed by 0.01 e in the median, and by about 0.3 e at most, in perchlorates, where our DFT code's match a calculation with all the electrons."}, "notes": ["A Bader charge is not an oxidation state: in a salt it's usually smaller, and in an alloy it also counts how the atoms share the space.", "Our own script averages the atoms' charges, and gives any maximum of the density on a bond between two like atoms of a non-metal or metalloid to those atoms.", "Electrons between the atoms, as in an electride, count as an atom's unless the density has a maximum there.", "The values leave out spin–orbit coupling.", "The remaining notes are on the crystal's structure and ground state.", "r²SCAN+U+rVV10 can choose the wrong magnetic order, or give one to a crystal that really has none."], "caution": "The crystal's structure or ground state is in some doubt; see the notes after the results.", "structure": {"cell": {"a": 5.771, "c": 18.418}, "sites": [["Cs", "4e", 0, 0, 0.3601], ["Cr", "2a", 0, 0, 0], ["I", "4c", 0, 0.5, 0], ["I", "4e", 0, 0, 0.1537]], "relaxed_in": "r²SCAN+U+rVV10 (U = 1 eV on Cr)", "starting_structure": "a calculated one from the Alexandria database"}, "values": {"mean_charges_e": {"Cs": 0.83, "Cr": 1.1, "I": -0.69}, "mean_basin_volumes_Å3": {"Cs": 40.5, "Cr": 13.6, "I": 49.8}}, "ground_state": {"method": "r²SCAN+U+rVV10", "program": "our DFT code", "energy_above_hull_meV_per_atom": 16, "magnetic_order": "ferromagnetic", "kind_of_order_is_decided_in_this_method": false}, "notes_on_the_results": {"notes": ["The basins leave out 4% of the cell, where the density is under 0.001 electrons per bohr³.", "The remaining notes are on the crystal's structure and ground state.", "The magnetic order is undecided, since the lowest states are too close to rank with confidence.", "The Cr ions lie on a symmetry axis and, by a rough count from the net moment, may have their d level partly filled, and no run started from a Jahn–Teller distortion that alternates from ion to ion. So r²SCAN+U+rVV10 could have missed a gap that needs such a distortion, or an order of the orbitals or charges.", "The crystal comes out as a metal with its U, which suits insulators: a U favours moments, and an order of charges or orbitals that would open a gap can be missed."]}, "run_times": {"this_property": ["Our DFT code, r²SCAN+U+rVV10 single point with Bader charges (7 atoms, 288 k-points, spin-polarised): 41 s on 16 vCPUs (Intel Xeon)."]}}